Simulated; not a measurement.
{"formula": "Pb4Zr3TiO12", "space_group": "Cm", "property": "Seebeck coefficient against doping and temperature", "of": {"carriers": "electrons"}, "method": {"name": "Boltzmann equation at a constant relaxation time, on r²SCAN's bands with spin–orbit coupling", "program": "The DFT code and BoltzTraP2 26.3.1", "known_error": "In our only tests with gaps over 1 eV in r²SCAN, on three oxides and TiCoSb, whose gaps reach 2.2 eV, it fell short of all 14 measured coefficients, typically by a third. Our checks add no k-points between the lines that a note describes, so a value can occasionally be off by several times what they show, above all where many bands cross near an edge, as in a supercell."}, "notes": ["Each mass is that of one parabolic band with as many electrons and the same conductivity or Seebeck coefficient.", "The values without an axis are for grains of all orientations side by side. In so low a symmetry the axes are the conductivity's principal ones, which are found anew at each doping and temperature.", "While one sign of carrier conducts, the coefficient depends on how the relaxation time changes with energy, and not on its length. The second set of values has scattering in proportion to the density of states, which in doped crystals missed measurements by more, nearly always falling short, and sometimes had the wrong sign.", "Doping only moves the Fermi level in the static crystal's bands, which is crude at 10²¹ per cm³. Phonon drag and polarons are left out, and whether the crystal can be so doped or so heated isn't calculated.", "The remaining notes are on the crystal's structure and ground state.", "In a wide-gap oxide of Ti, V, Nb, Ta, Mo or W, the gap in r²SCAN is typically 0 to 15% below the measured edge of absorption, by our tests.", "With spin–orbit coupling a gap in r²SCAN is usually too narrow, so it needn't be nearer the real one than the gap without."], "structure": {"cell": {"a": 11.717, "b": 11.62, "c": 4.187, "beta": 91.04}, "sites": [["Pb", "2a", 0, 0, 0], ["Pb", "2a", 0.4882, 0, 0.0007], ["Pb", "4b", 0.2388, 0.2431, 0.9941], ["Zr", "2a", 0.7169, 0, 0.5518], ["Zr", "4b", 0.4684, 0.2524, 0.5506], ["Ti", "2a", 0.2217, 0, 0.5313], ["O", "2a", 0.2031, 0, 0.1003], ["O", "2a", 0.697, 0, 0.0725], ["O", "4b", 0.0772, 0.3811, 0.5991], ["O", "4b", 0.085, 0.1171, 0.6028], ["O", "4b", 0.324, 0.1224, 0.5955], ["O", "4b", 0.3277, 0.3656, 0.5997], ["O", "4b", 0.4475, 0.2468, 0.0699]], "relaxed_in": "r²SCAN", "starting_structure": "a calculated one from the Open Quantum Materials Database"}, "values": {"net_doping_per_cm3": [1e+18, 1e+19, 1e+20, 1e+21], "seebeck_coefficient_microvolt_per_K": {"300 K": [-427, -241, -108, -51], "600 K": [-573, -378, -206, -87], "900 K": [-667, -469, -280, -122]}, "seebeck_coefficient_with_scattering_by_density_of_states_microvolt_per_K": {"300 K": [-349, -161, -35, 51], "600 K": [-465, -270, -95, 36], "900 K": [-554, -357, -167, -5]}, "seebeck_coefficient_by_axis_microvolt_per_K": {"best conducting": {"300 K": [-425, -238, -114, -51], "600 K": [-580, -386, -213, -86], "900 K": [-672, -474, -284, -123]}, "second": {"300 K": [-424, -238, -107, -58], "600 K": [-575, -380, -210, -94], "900 K": [-670, -473, -284, -126]}, "third": {"300 K": [-436, -247, -99, -38], "600 K": [-562, -366, -192, -75], "900 K": [-654, -457, -268, -116]}}, "conductivity_over_relaxation_time_1e18_per_ohm_m_s": {"300 K": [0.053, 0.52, 4.5, 22], "600 K": [0.037, 0.36, 3.1, 16], "900 K": [0.021, 0.21, 1.9, 12]}, "conductivity_over_relaxation_time_by_axis_1e18_per_ohm_m_s": {"best conducting": {"300 K": [0.057, 0.56, 5.0, 26], "600 K": [0.04, 0.4, 3.5, 19], "900 K": [0.024, 0.23, 2.2, 14]}, "second": {"300 K": [0.057, 0.56, 4.8, 24], "600 K": [0.039, 0.39, 3.4, 18], "900 K": [0.023, 0.23, 2.1, 14]}, "third": {"300 K": [0.045, 0.45, 3.8, 15], "600 K": [0.031, 0.3, 2.5, 12], "900 K": [0.017, 0.16, 1.5, 8.7]}}, "fermi_level_above_the_conduction_band_bottom_eV": {"300 K": [-0.06, 0.01, 0.11, 0.26], "600 K": [-0.2, -0.08, 0.05, 0.22], "900 K": [-0.4, -0.22, -0.04, 0.17]}, "conductivity_mass_in_electron_masses": {"300 K": [0.53, 0.54, 0.62, 1.3], "600 K": [0.77, 0.78, 0.9, 1.7], "900 K": [1.3, 1.4, 1.5, 2.3]}, "seebeck_mass_in_electron_masses": {"300 K": [0.6, 0.63, 0.85, 1.7], "600 K": [0.93, 0.95, 1.1, 1.5], "900 K": [1.3, 1.3, 1.3, 1.5]}, "highest_power_factor_over_relaxation_time_1e10_W_per_m_K2_s": {"300 K": 6.8, "600 K": 16, "900 K": 21}, "doping_at_that_power_factor_per_cm3": {"300 K": 5e+20, "600 K": 3e+20, "900 K": 5e+20}, "seebeck_coefficient_at_that_power_factor_microvolt_per_K": {"300 K": -68, "600 K": -138, "900 K": -171}, "with_a_coefficient_of_at_least_100_microvolt_per_K": {"highest_power_factor_over_relaxation_time_1e10_W_per_m_K2_s": {"300 K": 5.4}, "doping_at_that_power_factor_per_cm3": {"300 K": 1e+20}, "seebeck_coefficient_at_that_power_factor_microvolt_per_K": {"300 K": -100}}, "gap_of_these_bands_eV": 3.11}, "ground_state": {"method": "r²SCAN", "program": "dft", "energy_above_hull_meV_per_atom": 34, "magnetic_order": "none"}, "notes_on_the_results": {"notes": ["The bands have a gap of 3.11 eV, against a gap of 3.36 eV without spin–orbit coupling.", "Within 0.3 eV of their bottom, the conduction bands have minima at Γ (one valley), at the zone-boundary point k = (0, 0, 0.5) (one valley, 0.06 eV higher), at Γ (one valley, 0.18 eV higher), at a point near k = (1, 0, −0.26) (2 valleys, with one spin, 0.18 eV higher) and further off at other points. Here k is in the reciprocal axes of the conventional cell. Valleys with a barrier of under 15 meV between them count as one. Where the coupling parts the spins, a valley that is named for a point may lie beside it. Where two bands cross, the interpolation can make the crossing look like a valley.", "The sums count the calculated bands' states within 1.2 eV of the band edges, with BoltzTraP2's limit on the Fermi function's argument (fd._FD_XMAX) set to 60. For the second set, our script finds the mean squared velocity at each energy in bins of 0.005 meV, on up to eight randomly shifted k-meshes.", "BoltzTraP2 interpolated the bands from 3,622 k-points that symmetry leaves distinct, and misses further points near the edges by about 1 meV. The crystal's lattice planes lie up to 8.3 Å apart, so each k-point near a band edge was put on a line of 16 across the zone, at right angles to those planes. As a check, the sums were repeated with lines of half as many, with other random shifts. That changes the given tables of Seebeck coefficients and conductivities by 1% or less, with a coefficient's size taken as at least 86 μV/K and at most 500.", "The highest power factor is sought among the dopings of 10¹⁷ to 10²¹ per cm³ that give the coefficient the carriers' own sign, and leave the Fermi level within 0.5 eV of the gap. At 300 K its coefficient is under 100 μV/K in size, so the carriers' own conduction of heat would leave a poor thermoelectric."]}, "run_times": {"this_property": ["r²SCAN+SOC single point with band energies, 20 runs (20 atoms, 40 k-points): from 31 s (bands at 9 k-points) to 19 min (bands at 207 k-points) on 16 vCPUs, summing to 2.0 h.", "BoltzTraP2, band interpolation and Boltzmann transport (20 atoms, 34 bands, 3,622 irreducible k-points): 4.1 min on 16 vCPUs (AMD EPYC).", "BoltzTraP2, band interpolation and Boltzmann transport (20 atoms, 34 bands, 1,754 irreducible k-points): 2.5 min on 4 vCPUs (Intel Xeon).", "BoltzTraP2, band interpolation and search for valleys (20 atoms, 34 bands, 311 irreducible k-points): 12 s on 4 vCPUs (Intel Xeon).", "Together these used 33 vCPU-hours."]}}